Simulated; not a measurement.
{"formula": "YIrC", "space_group": "P4_2/mmc", "property": "Mössbauer parameters", "of": {"nucleus": "193Ir"}, "method": {"name": "r²SCAN", "program": "dft", "known_error": "These runs use the DFT code's usual PAW data, as the ground state did."}, "notes": ["The hyperfine field rests on the calculated magnetic order, leaves out its orbital and dipolar parts, which can be as large, and isn't given as a value. It has hardly been tested at this nucleus, and may be several times off.", "Spin–orbit coupling is left out, which can move the gradients at and beside Ir. In our tests it moved some heavy elements' by next to nothing, and Bi's in Bi₂Se₃ by over half.", "The gradients are those of the magnetic state, whose order, uneven filling of the orbitals or slight distortion can give a site a gradient or an asymmetry that the structure's symmetry forbids."], "caution": "The crystal's structure or ground state is in some doubt; see the notes after the results.", "structure": {"cell": {"a": 3.824, "c": 6.79}, "sites": [["Y", "2e", 0, 0, 0.25], ["Ir", "2b", 0.5, 0.5, 0], ["C", "2c", 0, 0.5, 0]], "relaxed_in": "r²SCAN", "starting_structure": "a guess, made by putting other elements into another crystal's structure, and relaxing or resizing it with learned potentials"}, "values": {"sites": {"Ir": {"isomer_shift_mm_per_s": 1.31, "quadrupole_splitting_mm_per_s": -11.44, "Vzz_1e21_V_per_m2": -73.9, "asymmetry": 0.15, "Vzz_axis": "at right angles to c (towards a neighbouring C)", "contact_hyperfine_field_T": null}}}, "ground_state": {"method": "r²SCAN", "program": "dft", "energy_above_hull_meV_per_atom": 21, "magnetic_order": "ferromagnetic", "kind_of_order_is_decided_in_this_method": false}, "notes_on_the_results": {"notes": ["The parameters are for atoms at rest. Velocities are for the γ ray of 73 keV. The splitting has the sign of eQVzz, for the ground level's tabulated quadrupole moment Q of +751 mb (Stone, IAEA, INDC(NDS)-0833, 2021).", "At Ir the calculation gives a contact hyperfine field of +33.9 T, counted as positive along the crystal's net spin moment.", "By Löwdin's projections in the DFT code, Ir's d orbitals hold 7.77 electrons, and dxy + dx²−y² − (dxz + dyz)/2 − dz² is +0.70, with z along the axis of Vzz. These counts move charge from anions to cations, so they compare only between sites with like neighbours, and to about 0.03 electron. A positive imbalance makes Vzz more positive, but uneven p orbitals, which aren't counted, often outweigh it.", "The isomer shift is against Ir metal, from the density at the nucleus by a straight line that is fitted to the measured shifts of 7 sites. So few sites make the known error itself unsure, and five of them are complex ions, which we calculated in salts of our own choice.", "The remaining notes are on the crystal's structure and ground state.", "The magnetic order is undecided, since the lowest states are too close to rank with confidence. DFT often gives a metal weak moments that the real one lacks, so this one's may not be real."]}, "run_times": {"this_property": ["r²SCAN single point with electric field gradients (6 atoms, 3,872 k-points, spin-polarised): 88 s on 4 vCPUs (Intel Xeon).", "r²SCAN single point with electric field gradients on a coarser k-mesh as a check (6 atoms, 1,960 k-points, spin-polarised): 33 s on 4 vCPUs (Intel Xeon).", "r²SCAN single point (6 atoms, 810 k-points, spin-polarised): 35 s on 4 vCPUs (AMD EPYC).", "Together these used 10 vCPU-minutes."]}}